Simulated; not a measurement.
{"formula": "Ag2ZnSiS4", "space_group": "Pc", "property": "elastic stiffness", "method": {"name": "r²SCAN, from the stresses under strains of about 1% with the atoms relaxed, at 0 K", "program": "dft", "known_error": "In our tests of r²SCAN on semiconductors and insulators without moments, the bulk modulus was typically 6% from the measured one (167 crystals), and the shear modulus 4%, mostly too high (57)."}, "notes": ["The constants are the independent ones, in Voigt's notation, with x along a and y in the plane of a and b.", "The first three moduli are a polycrystal's, as Hill's means of Reuss's and Voigt's bounds, and they give the sound speeds and the Debye temperature. The hydrostatic bulk modulus is a single crystal's, in the limit of zero pressure. The minimum conductivity is Cahill's estimate of what vibrations alone would carry in the same solid fully disordered, at high temperature, and isn't the crystal's.", "An elastically stable crystal can still have unstable vibrations.", "The remaining notes are on the crystal's structure and ground state.", "r²SCAN puts Cu's and Ag's filled d levels too high, so such a compound's gap is typically 0.6 to 1.1 eV too narrow, and can close."], "values": {"bulk_modulus_GPa": 67.0, "shear_modulus_GPa": 20.5, "young_modulus_GPa": 55.7, "poisson_ratio": 0.36, "elastically_stable": true, "elastic_constants_GPa": {"C11": 116, "C12": 49.3, "C13": 50.5, "C22": 89.3, "C23": 54.2, "C33": 92.5, "C44": 18.1, "C55": 20.9, "C66": 17.3, "C15": 1.1, "C25": 0.3, "C35": 1.6, "C46": -0.7}, "density_g_per_cm3": 4.36, "hydrostatic_bulk_modulus_GPa": 66.7, "bulk_modulus_bounds_GPa": [66.7, 67.4], "shear_modulus_bounds_GPa": [20.0, 20.9], "universal_anisotropy_index": 0.22, "bulk_over_shear_modulus": 3.28, "young_moduli_along_x_y_z_GPa": [82.1, 53.1, 54.8], "linear_compressibilities_along_x_y_z_per_TPa": [3.81, 5.88, 5.3], "longitudinal_sound_speed_km_per_s": 4.65, "transverse_sound_speed_km_per_s": 2.17, "mean_sound_speed_km_per_s": 2.44, "debye_temperature_K": 264, "minimum_lattice_thermal_conductivity_W_per_m_K": 0.66}, "measured": ["Measured: density 4.366 g/cm³ (monoclinic, calculated from X-ray cell)."], "structure": {"cell": {"a": 6.427, "b": 6.551, "c": 10.162, "beta": 128.79}, "sites": [["Ag", "2a", 0, 0.1533, 0], ["Ag", "2a", 0.2337, 0.3202, 0.7472], ["Zn", "2a", 0.7421, 0.3143, 0.2419], ["Si", "2a", 0.4978, 0.1838, 0.4949], ["S", "2a", 0.1528, 0.1996, 0.4813], ["S", "2a", 0.4096, 0.3156, 0.2731], ["S", "2a", 0.6123, 0.1267, 0.0072], ["S", "2a", 0.8165, 0.3403, 0.7187]], "relaxed_in": "r²SCAN", "starting_structure": "a calculated one from the Materials Project"}, "ground_state": {"method": "r²SCAN", "program": "dft", "energy_above_hull_meV_per_atom": 0, "magnetic_order": "none"}, "run_times": {"this_property": ["r²SCAN relaxation in a fixed cell for the elastic constants, 9 runs (16 atoms, 60 k-points): from 20 s (2 steps) to 65 s (6 steps) on 16 vCPUs (AMD EPYC), summing to 6.0 min."]}}